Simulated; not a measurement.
{"formula": "Sc(NH3)Br3", "space_group": "P-1", "property": "spin–orbit splittings at the band edges", "method": {"name": "r²SCAN with spin–orbit coupling", "program": "dft", "known_error": "In our tests on 11 semiconductors with no atom heavier than tellurium, r²SCAN's split-off energies were typically 5% under the measured ones (in Carrier and Wei, arXiv:cond-mat/0403409), while its gaps are usually too narrow, and its spin splittings have had only one test against measurement (Sakano et al., arXiv:1205.3005)."}, "notes": ["The bands, and so the gap, were made self-consistent with spin–orbit coupling, with no atom moved.", "The crystal has an inversion, which with time reversal keeps every level twofold, so no band's spins are split.", "Coordinates of k are in the reciprocal axes of the conventional cell.", "The remaining notes are on the crystal's structure and ground state.", "The gap in r²SCAN+rVV10 is typically 20 to 30% too narrow, by our tests."], "values": {"r²SCAN_gap_without_the_coupling_eV": 3.36, "r²SCAN_gap_with_the_coupling_eV": 3.27, "valence_top_at": "Γ", "conduction_bottom_at": "near k = (−0.13, 0.08, 0.12)", "valence_spin_splitting_meV": 0, "valence_spin_splitting_coefficient_α_eV_Å": 0, "conduction_spin_splitting_meV": 0, "conduction_spin_splitting_coefficient_α_eV_Å": 0}, "structure": {"cell": {"a": 7.326, "b": 9.465, "c": 9.513, "alpha": 73.16, "beta": 77.44, "gamma": 79.06}, "sites": [["Sc", "2i", 0.0772, 0.1958, 0.4417], ["Sc", "2i", 0.4002, 0.3083, 0.0535], ["N", "2i", 0.2627, 0.2912, 0.5396], ["N", "2i", 0.3142, 0.794, 0.0412], ["H", "2i", 0.2057, 0.7702, 0.0044], ["H", "2i", 0.2331, 0.2671, 0.6535], ["H", "2i", 0.2498, 0.405, 0.5028], ["H", "2i", 0.2863, 0.7586, 0.1551], ["H", "2i", 0.3012, 0.9078, 0.0158], ["H", "2i", 0.4026, 0.254, 0.5135], ["Br", "2i", 0.0853, 0.4276, 0.2049], ["Br", "2i", 0.0973, 0.9586, 0.6728], ["Br", "2i", 0.2295, 0.6797, 0.4334], ["Br", "2i", 0.2245, 0.1845, 0.928], ["Br", "2i", 0.4051, 0.0799, 0.2937], ["Br", "2i", 0.4108, 0.5487, 0.8262]], "relaxed_in": "r²SCAN+rVV10", "starting_structure": "a measured one from the Crystallography Open Database"}, "ground_state": {"method": "r²SCAN+rVV10", "program": "dft", "energy_above_hull_meV_per_atom": 0, "magnetic_order": "none"}, "notes_on_the_results": {"notes": ["Without the coupling, neither edge is a threefold level that lies clear of the other bands, so no split-off energy is given."]}, "run_times": {"this_property": ["r²SCAN single point, 2 runs (32 atoms): 6 s (18 k-points) and 16 s (64 k-points) on 16 vCPUs (AMD EPYC).", "r²SCAN single point with band energies, 3 runs (32 atoms, 18 k-points): from 9 s (bands at 22 k-points) to 18 s (bands at 77 k-points) on 16 vCPUs (AMD EPYC), summing to 39 s.", "r²SCAN+SOC single point with band energies (32 atoms, 18 k-points, with a search for the band edges over many further k-points): 26 s on 16 vCPUs (AMD EPYC).", "Together these used 23 vCPU-minutes."]}}